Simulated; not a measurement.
{"formula": "CdH2I2", "space_group": "I4/mcm", "property": "Bader charges", "method": {"name": "r²SCAN+rVV10, with Bader's analysis of the density", "program": "our DFT code", "known_error": "In our tests on over 100 crystals, our DFT code's and VASP's mean charges of an element differed by 0.01 e in the median, and by about 0.3 e at most, in perchlorates, where our DFT code's match a calculation with all the electrons."}, "notes": ["A Bader charge is not an oxidation state: in a salt it's usually smaller, and in an alloy it also counts how the atoms share the space.", "Our own script averages the atoms' charges, and gives any maximum of the density on a bond between two like atoms of a non-metal or metalloid to those atoms.", "The values leave out spin–orbit coupling.", "The remaining notes are on the crystal's structure and ground state.", "The gap in r²SCAN+rVV10 is typically 20 to 30% too narrow, by our tests.", "With spin–orbit coupling a gap in r²SCAN+rVV10 is usually too narrow, so it needn't be nearer the real one than the gap without."], "structure": {"cell": {"a": 8.534, "c": 7.437}, "sites": [["Cd", "4b", 0, 0.5, 0.25], ["H", "8f", 0, 0, 0.1999], ["I", "8h", 0.1758, 0.6758, 0]], "relaxed_in": "r²SCAN+rVV10", "starting_structure": "a calculated one from the Alexandria database"}, "values": {"mean_charges_e": {"Cd": 0.84, "H": -0.01, "I": -0.41}, "mean_basin_volumes_Å3": {"Cd": 21.7, "H": 9.4, "I": 47.4}}, "ground_state": {"method": "r²SCAN+rVV10", "program": "our DFT code", "energy_above_hull_meV_per_atom": 23, "magnetic_order": "none"}, "notes_on_the_results": {"notes": ["The remaining notes are on the crystal's structure and ground state.", "The crystal's relaxation began in space group P2_1/c with 20 atoms in the primitive cell, and ended within 0.03 Å of the higher symmetry of space group I4/mcm."]}, "run_times": {"this_property": ["Our DFT code, r²SCAN+rVV10 single point with Bader charges (10 atoms, 144 k-points): 40 s on 4 vCPUs (Intel Xeon)."]}}